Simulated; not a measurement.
{"material": "amorphous Al₁O₁.₂₉N₀.₁₄ on 4H-SiC", "family": "amorphous insulators on GaN and silicon carbide", "design": {"channel": "4H-SiC", "host": "Al", "guest": "Al", "share": 0.2, "nitrogen": 0.1}, "what": "one periodic stack of amorphous Al₁O₁.₂₉N₀.₁₄ and 4H-SiC(0001), with two interfaces", "formula": "Al48C120H24N8O72Si120", "method": "Quenched from the melt with the learned potential PET-MAD, and partly relaxed in r²SCAN with the channel's inner planes held. The barriers use this stack's line-up, HSE06 edges for the channel, and dielectric-dependent PBE0 edges for the vibrating glass. The channel is two mirrored halves, whose backs are capped with hydrogen and face each other across a gap.", "check_against_measurements": {"summary": "Barriers for holes were compared with 18 photoemission values from three groups, mostly of simple oxides on GaN. A change of insulator within one group's values was 0.63 eV off, against 1.03 eV for predicting no change, but among the metal oxides alone it was hardly better than predicting no change. Barriers for electrons failed the same check (1.6 eV off, no better than no change), and oxynitrides, the interface's own dipole and the other properties are unchecked.", "properties": {"barrier for holes": {"bar": "missed, with an error in a change of 0.63 eV, where 0.5 was allowed and predicting no change gives 1.03", "least_change_taken_as_resolved": "0.65 eV"}}, "failed": {"barrier for electrons": "an error in a change of 1.63 eV, against a bar of 0.50 and 1.60 for predicting no change"}}, "known_limit": "Against 12 measured cases on GaN and SiC, ten of this method's conduction edges were within about 0.8 eV, as often high as low. MgO's was about 3 eV too low, and that of an oxide of Al and Ti 1.5 eV too high. So a change in the barrier for electrons between insulators was no better than predicting none.", "caveats": ["By our own rule, a cell is partly crystallised if its cations' strongest Bragg peak is over half a perfect crystal's. Glassy ones have 0.15 to 0.4 of it, and some lie between.", "The hybrid's gaps of these glasses can miss those of real films by about 2 eV either way. Silica's is 9.9 eV against a measured 8.9 (Afanas'ev and Stesmans, 2000), and MgO's barriers on GaN are 2.3 eV for holes and 0.1 for electrons, against a measured 1.2 and 2.8 (Supardan and colleagues, 2019)."], "against_photoemission": "This very pair wasn't compared. In the check's Al₂O₃ on 4H-SiC, the insulator's conduction edge over the channel's valence edge is 0.82 eV below one group's measured value, and the barrier for holes is 0.71 eV above one group's measured value. Nitrogen moves the valence edge, and this design may miss by another amount.", "quench_ps": 13.8, "partly_crystallised": false, "strongest_bragg_peak_of_the_cations": 0.18, "barriers_ev": {"electrons": 1.241, "holes": 2.102}, "r2scan_gap_at_one_k_point_ev": 2.446, "largest_force_left_ev_angstrom": 0.067, "structure_from_learned_potential": {"lattice_angstrom": [[9.228, 5.328, 0.0], [-9.228, 5.328, 0.0], [0.0, 0.0, 44.724]], "sites_fractional": [["Si", 0.0026, 0.5021, 0.6115], ["Si", 0.1704, 0.8343, 0.6135], ["Si", 0.0027, 0.0063, 0.6138], ["Si", 0.1701, 0.341, 0.6129], ["Si", 0.3447, 0.6752, 0.6136], ["Si", 0.3315, 0.1632, 0.6137], ["Si", 0.5042, 0.4998, 0.6113], ["Si", 0.6738, 0.8379, 0.611], ["Si", 0.5048, 0.002, 0.6127], ["Si", 0.6673, 0.3364, 0.6127], ["Si", 0.8382, 0.6696, 0.6121], ["Si", 0.8396, 0.1733, 0.6128], ["C", 0.1728, 0.6687, 0.5994], ["C", 0.3364, 0.9998, 0.5994], ["C", 0.1697, 0.1717, 0.5995], ["C", 0.3395, 0.5057, 0.5994], ["C", 0.5056, 0.8382, 0.5979], ["C", 0.499, 0.3316, 0.5989], ["C", 0.6702, 0.6674, 0.5981], ["C", 0.8376, 0.0064, 0.5987], ["C", 0.6705, 0.1701, 0.5996], ["C", 0.8351, 0.501, 0.5982], ["C", 0.005, 0.8388, 0.5993], ["C", 0.0023, 0.3363, 0.5982], ["Si", 0.1681, 0.6672, 0.5567], ["Si", 0.3334, 0.9996, 0.5567], ["Si", 0.1671, 0.1674, 0.5569], ["Si", 0.3343, 0.5012, 0.5566], ["Si", 0.5004, 0.834, 0.5561], ["Si", 0.4994, 0.3329, 0.5564], ["Si", 0.6671, 0.6665, 0.5561], ["Si", 0.8342, 0.0015, 0.5564], ["Si", 0.6674, 0.1671, 0.5566], ["Si", 0.8334, 0.5, 0.5562], ["Si", 0.0011, 0.8346, 0.5568], ["Si", 0.9999, 0.3333, 0.5561], ["C", 0.1667, 0.5, 0.5425], ["C", 0.3333, 0.8333, 0.5425], ["C", 0.1667, 1.0, 0.5425], ["C", 0.3333, 0.3333, 0.5425], ["C", 0.5, 0.6667, 0.5425], ["C", 0.5, 0.1667, 0.5425], ["C", 0.6667, 0.5, 0.5425], ["C", 0.8333, 0.8333, 0.5425], ["C", 0.6667, 1.0, 0.5425], ["C", 0.8333, 0.3333, 0.5425], ["C", 0.0, 0.6667, 0.5425], ["C", 0.0, 0.1667, 0.5425], ["Si", 0.1667, 0.5, 0.5001], ["Si", 0.3333, 0.8333, 0.5001], ["Si", 0.1667, 1.0, 0.5001], ["Si", 0.3333, 0.3333, 0.5001], ["Si", 0.5, 0.6667, 0.5001], ["Si", 0.5, 0.1667, 0.5001], ["Si", 0.6667, 0.5, 0.5001], ["Si", 0.8333, 0.8333, 0.5001], ["Si", 0.6667, 1.0, 0.5001], ["Si", 0.8333, 0.3333, 0.5001], ["Si", 0.0, 0.6667, 0.5001], ["Si", 0.0, 0.1667, 0.5001], ["C", 0.1667, 0.6667, 0.486], ["C", 0.3333, 0.0, 0.486], ["C", 0.1667, 0.1667, 0.486], ["C", 0.3333, 0.5, 0.486], ["C", 0.5, 0.8333, 0.486], ["C", 0.5, 0.3333, 0.486], ["C", 0.6667, 0.6667, 0.486], ["C", 0.8333, 0.0, 0.486], ["C", 0.6667, 0.1667, 0.486], ["C", 0.8333, 0.5, 0.486], ["C", 0.0, 0.8333, 0.486], ["C", 0.0, 0.3333, 0.486], ["Si", 0.1667, 0.6667, 0.4438], ["Si", 0.3333, 0.0, 0.4438], ["Si", 0.1667, 0.1667, 0.4438], ["Si", 0.3333, 0.5, 0.4438], ["Si", 0.5, 0.8333, 0.4438], ["Si", 0.5, 0.3333, 0.4438], ["Si", 0.6667, 0.6667, 0.4438], ["Si", 0.8333, 0.0, 0.4438], ["Si", 0.6667, 0.1667, 0.4438], ["Si", 0.8333, 0.5, 0.4438], ["Si", 0.0, 0.8333, 0.4438], ["Si", 0.0, 0.3333, 0.4438], ["C", 1.0, 0.5, 0.4299], ["C", 0.1667, 0.8333, 0.4299], ["C", 0.0, 0.0, 0.4299], ["C", 0.1667, 0.3333, 0.4299], ["C", 0.3333, 0.6667, 0.4299], ["C", 0.3333, 0.1667, 0.4299], ["C", 0.5, 0.5, 0.4299], ["C", 0.6667, 0.8333, 0.4299], ["C", 0.5, 1.0, 0.4299], ["C", 0.6667, 0.3333, 0.4299], ["C", 0.8333, 0.6667, 0.4299], ["C", 0.8333, 0.1667, 0.4299], ["Si", 1.0, 0.5, 0.3876], ["Si", 0.1667, 0.8333, 0.3876], ["Si", 0.0, 0.0, 0.3876], ["Si", 0.1667, 0.3333, 0.3876], ["Si", 0.3333, 0.6667, 0.3876], ["Si", 0.3333, 0.1667, 0.3876], ["Si", 0.5, 0.5, 0.3876], ["Si", 0.6667, 0.8333, 0.3876], ["Si", 0.5, 1.0, 0.3876], ["Si", 0.6667, 0.3333, 0.3876], ["Si", 0.8333, 0.6667, 0.3876], ["Si", 0.8333, 0.1667, 0.3876], ["C", 0.1667, 0.6667, 0.3734], ["C", 0.3333, 0.0, 0.3734], ["C", 0.1667, 0.1667, 0.3734], ["C", 0.3333, 0.5, 0.3734], ["C", 0.5, 0.8333, 0.3734], ["C", 0.5, 0.3333, 0.3734], ["C", 0.6667, 0.6667, 0.3734], ["C", 0.8333, 0.0, 0.3734], ["C", 0.6667, 0.1667, 0.3734], ["C", 0.8333, 0.5, 0.3734], ["C", 0.0, 0.8333, 0.3734], ["C", 0.0, 0.3333, 0.3734], ["H", 0.1667, 0.6667, 0.3495], ["H", 0.3333, 0.0, 0.3495], ["H", 0.1667, 0.1667, 0.3495], ["H", 0.3333, 0.5, 0.3495], ["H", 0.5, 0.8333, 0.3495], ["H", 0.5, 0.3333, 0.3495], ["H", 0.6667, 0.6667, 0.3495], ["H", 0.8333, 0.0, 0.3495], ["H", 0.6667, 0.1667, 0.3495], ["H", 0.8333, 0.5, 0.3495], ["H", 0.0, 0.8333, 0.3495], ["H", 0.0, 0.3333, 0.3495], ["Si", 0.0002, 0.5049, 0.0002], ["Si", 0.1666, 0.8408, 0.9987], ["Si", 0.005, 0.0064, 0.9984], ["Si", 0.1681, 0.3357, 0.0006], ["Si", 0.3265, 0.6694, 0.9983], ["Si", 0.3322, 0.1728, 0.0028], ["Si", 0.4982, 0.505, 0.0015], ["Si", 0.669, 0.8397, 0.0014], ["Si", 0.498, 0.0023, 0.0001], ["Si", 0.6675, 0.3378, 0.9984], ["Si", 0.8308, 0.6701, 0.9983], ["Si", 0.8339, 0.173, 0.0001], ["C", 0.1649, 0.6726, 0.0135], ["C", 0.3334, 0.0037, 0.0145], ["C", 0.1658, 0.1697, 0.0153], ["C", 0.3323, 0.5056, 0.0141], ["C", 0.498, 0.835, 0.0126], ["C", 0.5021, 0.3395, 0.0142], ["C", 0.6659, 0.6709, 0.0142], ["C", 0.836, 0.0063, 0.0135], ["C", 0.6657, 0.1689, 0.0136], ["C", 0.8327, 0.5039, 0.0131], ["C", 0.9987, 0.8361, 0.0128], ["C", 0.0006, 0.3373, 0.0138], ["Si", 0.1662, 0.6679, 0.056], ["Si", 0.3331, 0.0001, 0.0565], ["Si", 0.166, 0.1667, 0.0568], ["Si", 0.3331, 0.5012, 0.0564], ["Si", 0.4993, 0.8334, 0.056], ["Si", 0.5009, 0.3346, 0.0565], ["Si", 0.6668, 0.6673, 0.0565], ["Si", 0.8343, 0.0014, 0.0562], ["Si", 0.6665, 0.1671, 0.0561], ["Si", 0.8332, 0.5008, 0.0557], ["Si", 0.9999, 0.8335, 0.0555], ["Si", 0.9999, 0.3338, 0.0562], ["C", 0.1667, 0.5, 0.0703], ["C", 0.3333, 0.8333, 0.0703], ["C", 0.1667, 1.0, 0.0703], ["C", 0.3333, 0.3333, 0.0703], ["C", 0.5, 0.6667, 0.0703], ["C", 0.5, 0.1667, 0.0703], ["C", 0.6667, 0.5, 0.0703], ["C", 0.8333, 0.8333, 0.0703], ["C", 0.6667, 1.0, 0.0703], ["C", 0.8333, 0.3333, 0.0703], ["C", 0.0, 0.6667, 0.0703], ["C", 0.0, 0.1667, 0.0703], ["Si", 0.1667, 0.5, 0.1126], ["Si", 0.3333, 0.8333, 0.1126], ["Si", 0.1667, 1.0, 0.1126], ["Si", 0.3333, 0.3333, 0.1126], ["Si", 0.5, 0.6667, 0.1126], ["Si", 0.5, 0.1667, 0.1126], ["Si", 0.6667, 0.5, 0.1126], ["Si", 0.8333, 0.8333, 0.1126], ["Si", 0.6667, 1.0, 0.1126], ["Si", 0.8333, 0.3333, 0.1126], ["Si", 0.0, 0.6667, 0.1126], ["Si", 0.0, 0.1667, 0.1126], ["C", 0.1667, 0.6667, 0.1267], ["C", 0.3333, 0.0, 0.1267], ["C", 0.1667, 0.1667, 0.1267], ["C", 0.3333, 0.5, 0.1267], ["C", 0.5, 0.8333, 0.1267], ["C", 0.5, 0.3333, 0.1267], ["C", 0.6667, 0.6667, 0.1267], ["C", 0.8333, 0.0, 0.1267], ["C", 0.6667, 0.1667, 0.1267], ["C", 0.8333, 0.5, 0.1267], ["C", 0.0, 0.8333, 0.1267], ["C", 0.0, 0.3333, 0.1267], ["Si", 0.1667, 0.6667, 0.1689], ["Si", 0.3333, 0.0, 0.1689], ["Si", 0.1667, 0.1667, 0.1689], ["Si", 0.3333, 0.5, 0.1689], ["Si", 0.5, 0.8333, 0.1689], ["Si", 0.5, 0.3333, 0.1689], ["Si", 0.6667, 0.6667, 0.1689], ["Si", 0.8333, 0.0, 0.1689], ["Si", 0.6667, 0.1667, 0.1689], ["Si", 0.8333, 0.5, 0.1689], ["Si", 0.0, 0.8333, 0.1689], ["Si", 0.0, 0.3333, 0.1689], ["C", 1.0, 0.5, 0.1828], ["C", 0.1667, 0.8333, 0.1828], ["C", 0.0, 0.0, 0.1828], ["C", 0.1667, 0.3333, 0.1828], ["C", 0.3333, 0.6667, 0.1828], ["C", 0.3333, 0.1667, 0.1828], ["C", 0.5, 0.5, 0.1828], ["C", 0.6667, 0.8333, 0.1828], ["C", 0.5, 1.0, 0.1828], ["C", 0.6667, 0.3333, 0.1828], ["C", 0.8333, 0.6667, 0.1828], ["C", 0.8333, 0.1667, 0.1828], ["Si", 1.0, 0.5, 0.2252], ["Si", 0.1667, 0.8333, 0.2252], ["Si", 0.0, 0.0, 0.2252], ["Si", 0.1667, 0.3333, 0.2252], ["Si", 0.3333, 0.6667, 0.2252], ["Si", 0.3333, 0.1667, 0.2252], ["Si", 0.5, 0.5, 0.2252], ["Si", 0.6667, 0.8333, 0.2252], ["Si", 0.5, 1.0, 0.2252], ["Si", 0.6667, 0.3333, 0.2252], ["Si", 0.8333, 0.6667, 0.2252], ["Si", 0.8333, 0.1667, 0.2252], ["C", 0.1667, 0.6667, 0.2393], ["C", 0.3333, 0.0, 0.2393], ["C", 0.1667, 0.1667, 0.2393], ["C", 0.3333, 0.5, 0.2393], ["C", 0.5, 0.8333, 0.2393], ["C", 0.5, 0.3333, 0.2393], ["C", 0.6667, 0.6667, 0.2393], ["C", 0.8333, 0.0, 0.2393], ["C", 0.6667, 0.1667, 0.2393], ["C", 0.8333, 0.5, 0.2393], ["C", 0.0, 0.8333, 0.2393], ["C", 0.0, 0.3333, 0.2393], ["H", 0.1667, 0.6667, 0.2632], ["H", 0.3333, 0.0, 0.2632], ["H", 0.1667, 0.1667, 0.2632], ["H", 0.3333, 0.5, 0.2632], ["H", 0.5, 0.8333, 0.2632], ["H", 0.5, 0.3333, 0.2632], ["H", 0.6667, 0.6667, 0.2632], ["H", 0.8333, 0.0, 0.2632], ["H", 0.6667, 0.1667, 0.2632], ["H", 0.8333, 0.5, 0.2632], ["H", 0.0, 0.8333, 0.2632], ["H", 0.0, 0.3333, 0.2632], ["Al", 0.0225, 0.3492, 0.6719], ["O", 0.8762, 0.7368, 0.8573], ["Al", 0.6887, 0.8662, 0.7187], ["O", 0.3057, 0.6708, 0.9621], ["N", 0.3519, 0.0599, 0.9193], ["O", 0.8713, 0.9192, 0.7107], ["O", 0.9536, 0.7832, 0.7568], ["O", 0.0414, 0.6535, 0.8712], ["O", 0.4235, 0.2709, 0.6991], ["Al", 0.2332, 0.7444, 0.8722], ["O", 0.9949, 0.0192, 0.6495], ["O", 0.9917, 0.4442, 0.702], ["O", 0.3455, 0.7026, 0.854], ["Al", 0.3346, 0.4196, 0.9412], ["O", 0.6403, 0.0828, 0.7539], ["O", 0.6769, 0.8257, 0.8575], ["Al", 0.8298, 0.3389, 0.9408], ["Al", 0.2071, 0.3111, 0.7293], ["Al", 0.0836, 0.3733, 0.7857], ["O", 0.1861, 0.3419, 0.9647], ["O", 0.1232, 0.6565, 0.7556], ["Al", 0.5528, 0.1235, 0.7248], ["O", 0.5573, 0.2574, 0.7484], ["O", 0.8331, 0.4512, 0.7498], ["O", 0.0553, 0.9533, 0.9017], ["O", 0.3844, 0.6978, 0.6507], ["Al", 0.1453, 0.5629, 0.7259], ["O", 0.4978, 0.518, 0.9631], ["O", 0.9796, 0.4274, 0.9132], ["Al", 0.4869, 0.1726, 0.9488], ["O", 0.8038, 0.6664, 0.9622], ["O", 0.2555, 0.41, 0.8515], ["O", 0.334, 0.3152, 0.9085], ["O", 0.696, 0.5119, 0.8323], ["Al", 0.4112, 0.8488, 0.685], ["O", 0.3259, 0.1483, 0.6497], ["O", 0.7232, 0.2419, 0.9072], ["Al", 0.9799, 0.8309, 0.7189], ["O", 0.847, 0.1942, 0.6518], ["O", 0.7485, 0.1396, 0.8596], ["Al", 0.7823, 0.9487, 0.8279], ["O", 0.0732, 0.2343, 0.6984], ["Al", 0.2054, 0.7104, 0.7925], ["O", 0.4738, 0.1522, 0.8631], ["Al", 0.7794, 0.231, 0.8232], ["Al", 0.7278, 0.2741, 0.7683], ["O", 0.514, 0.5054, 0.65], ["O", 0.9969, 0.4954, 0.9633], ["O", 0.2098, 0.5496, 0.8024], ["N", 0.7947, 0.8061, 0.8049], ["Al", 0.9621, 0.0441, 0.8868], ["Al", 0.8219, 0.4473, 0.71], ["Al", 0.1607, 0.0004, 0.9407], ["Al", 0.3072, 0.0695, 0.8344], ["Al", 0.5618, 0.9295, 0.779], ["O", 0.6878, 0.8476, 0.9637], ["Al", 0.125, 0.2181, 0.8401], ["O", 0.3939, 0.4594, 0.7299], ["O", 0.8929, 0.3026, 0.7891], ["O", 0.5831, 0.6952, 0.7004], ["Al", 0.045, 0.8244, 0.8741], ["O", 0.2326, 0.7399, 0.9125], ["N", 0.6645, 0.322, 0.9604], ["Al", 0.3079, 0.0904, 0.6871], ["O", 0.0011, 0.5049, 0.6488], ["O", 0.7045, 0.2425, 0.7006], ["O", 0.381, 0.8576, 0.7903], ["Al", 0.6584, 0.6755, 0.9466], ["O", 0.6715, 0.4795, 0.705], ["N", 0.3174, 0.6877, 0.7093], ["O", 0.3354, 0.1785, 0.966], ["O", 0.1602, 0.3638, 0.6483], ["Al", 0.5357, 0.6761, 0.6633], ["Al", 0.5732, 0.3806, 0.8056], ["Al", 0.5246, 0.3951, 0.7346], ["O", 0.5954, 0.4981, 0.7722], ["O", 0.4001, 0.0028, 0.702], ["Al", 0.2249, 0.3787, 0.8892], ["O", 0.5166, 0.6147, 0.8173], ["Al", 0.3516, 0.1728, 0.889], ["O", 0.1556, 0.9919, 0.8042], ["O", 0.8357, 0.1714, 0.9619], ["O", 0.1653, 0.8151, 0.6505], ["Al", 0.5952, 0.1071, 0.8825], ["O", 0.1781, 0.8637, 0.9619], ["N", 0.583, 0.7837, 0.7553], ["O", 0.6962, 0.0259, 0.8078], ["O", 0.4863, 0.005, 0.9625], ["O", 0.9517, 0.0448, 0.8471], ["N", 0.012, 0.0172, 0.9601], ["Al", 0.6781, 0.1158, 0.6721], ["Al", 0.8471, 0.0146, 0.9486], ["Al", 0.0121, 0.0542, 0.6869], ["O", 0.676, 0.8291, 0.647], ["Al", 0.9507, 0.6171, 0.7671], ["O", 0.5177, 0.0037, 0.65], ["Al", 0.149, 0.567, 0.9338], ["O", 0.5984, 0.6868, 0.9121], ["O", 0.5222, 0.9317, 0.9012], ["Al", 0.6293, 0.8434, 0.8943], ["Al", 0.8868, 0.3091, 0.8822], ["O", 0.3911, 0.2292, 0.808], ["O", 0.6521, 0.3322, 0.6492], ["O", 0.2309, 0.183, 0.7478], ["O", 0.8078, 0.9847, 0.9097], ["Al", 0.9019, 0.5759, 0.8416], ["Al", 0.3418, 0.574, 0.8304], ["Al", 0.3726, 0.8969, 0.9299], ["Al", 0.6269, 0.6784, 0.7833], ["O", 0.8508, 0.6638, 0.6481], ["Al", 0.5597, 0.3896, 0.6735], ["O", 0.231, 0.1524, 0.8592], ["O", 0.2257, 0.9027, 0.8573], ["Al", 0.0019, 0.6668, 0.6643], ["O", 0.0386, 0.2404, 0.885], ["O", 0.2624, 0.5028, 0.9172], ["O", 0.1385, 0.414, 0.7471], ["O", 0.8856, 0.3965, 0.8474], ["N", 0.0081, 0.6746, 0.8061], ["O", 0.6169, 0.9597, 0.6971], ["Al", 0.2247, 0.1681, 0.7861], ["O", 0.1258, 0.9848, 0.6995], ["Al", 0.4419, 0.644, 0.728], ["Al", 0.9802, 0.8359, 0.7976], ["Al", 0.7041, 0.6842, 0.8395], ["O", 0.6582, 0.274, 0.8042], ["O", 0.9609, 0.6683, 0.7024], ["N", 0.1206, 0.2423, 0.8011]]}, "structure_after_r2scan": {"lattice_angstrom": [[9.228, 5.328, 0.0], [-9.228, 5.328, 0.0], [0.0, 0.0, 44.724]], "sites_fractional": [["Si", 0.0002, 0.498, 0.6119], ["Si", 0.1682, 0.83, 0.6138], ["Si", 0.0003, 0.0013, 0.6137], ["Si", 0.1675, 0.3363, 0.6134], ["Si", 0.3421, 0.6715, 0.6137], ["Si", 0.3296, 0.1586, 0.6134], ["Si", 0.5014, 0.4943, 0.6114], ["Si", 0.6709, 0.8327, 0.6114], ["Si", 0.5038, 0.9992, 0.6124], ["Si", 0.6657, 0.3332, 0.613], ["Si", 0.8365, 0.6663, 0.6124], ["Si", 0.8364, 0.168, 0.6127], ["C", 0.1708, 0.6651, 0.5995], ["C", 0.3345, 0.9957, 0.5993], ["C", 0.1677, 0.1679, 0.5996], ["C", 0.337, 0.5017, 0.5997], ["C", 0.5039, 0.8345, 0.598], ["C", 0.4971, 0.3276, 0.5987], ["C", 0.668, 0.6633, 0.5983], ["C", 0.835, 0.0015, 0.5988], ["C", 0.6695, 0.1678, 0.5994], ["C", 0.8335, 0.4981, 0.5982], ["C", 0.0035, 0.8354, 0.5992], ["C", 0.0002, 0.3323, 0.5984], ["Si", 0.1679, 0.6666, 0.5568], ["Si", 0.333, 0.9987, 0.5568], ["Si", 0.1668, 0.1669, 0.5571], ["Si", 0.3339, 0.5005, 0.5568], ["Si", 0.5002, 0.8334, 0.5562], ["Si", 0.4991, 0.3322, 0.5565], ["Si", 0.6669, 0.6658, 0.5563], ["Si", 0.8336, 0.0006, 0.5565], ["Si", 0.6675, 0.167, 0.5567], ["Si", 0.8331, 0.4994, 0.5564], ["Si", 0.001, 0.8341, 0.5569], ["Si", 0.9994, 0.3327, 0.5563], ["C", 0.1667, 0.5, 0.5425], ["C", 0.3333, 0.8333, 0.5425], ["C", 0.1667, 1.0, 0.5425], ["C", 0.3333, 0.3333, 0.5425], ["C", 0.5, 0.6667, 0.5425], ["C", 0.5, 0.1667, 0.5425], ["C", 0.6667, 0.5, 0.5425], ["C", 0.8333, 0.8333, 0.5425], ["C", 0.6667, 1.0, 0.5425], ["C", 0.8333, 0.3333, 0.5425], ["C", 0.0, 0.6667, 0.5425], ["C", 0.0, 0.1667, 0.5425], ["Si", 0.1667, 0.5, 0.5001], ["Si", 0.3333, 0.8333, 0.5001], ["Si", 0.1667, 1.0, 0.5001], ["Si", 0.3333, 0.3333, 0.5001], ["Si", 0.5, 0.6667, 0.5001], ["Si", 0.5, 0.1667, 0.5001], ["Si", 0.6667, 0.5, 0.5001], ["Si", 0.8333, 0.8333, 0.5001], ["Si", 0.6667, 1.0, 0.5001], ["Si", 0.8333, 0.3333, 0.5001], ["Si", 0.0, 0.6667, 0.5001], ["Si", 0.0, 0.1667, 0.5001], ["C", 0.1667, 0.6667, 0.486], ["C", 0.3333, 0.0, 0.486], ["C", 0.1667, 0.1667, 0.486], ["C", 0.3333, 0.5, 0.486], ["C", 0.5, 0.8333, 0.486], ["C", 0.5, 0.3333, 0.486], ["C", 0.6667, 0.6667, 0.486], ["C", 0.8333, 0.0, 0.486], ["C", 0.6667, 0.1667, 0.486], ["C", 0.8333, 0.5, 0.486], ["C", 0.0, 0.8333, 0.486], ["C", 0.0, 0.3333, 0.486], ["Si", 0.1667, 0.6667, 0.4438], ["Si", 0.3333, 0.0, 0.4438], ["Si", 0.1667, 0.1667, 0.4438], ["Si", 0.3333, 0.5, 0.4438], ["Si", 0.5, 0.8333, 0.4438], ["Si", 0.5, 0.3333, 0.4438], ["Si", 0.6667, 0.6667, 0.4438], ["Si", 0.8333, 0.0, 0.4438], ["Si", 0.6667, 0.1667, 0.4438], ["Si", 0.8333, 0.5, 0.4438], ["Si", 0.0, 0.8333, 0.4438], ["Si", 0.0, 0.3333, 0.4438], ["C", 1.0, 0.5, 0.4299], ["C", 0.1667, 0.8333, 0.4299], ["C", 0.0, 0.0, 0.4299], ["C", 0.1667, 0.3333, 0.4299], ["C", 0.3333, 0.6667, 0.4299], ["C", 0.3333, 0.1667, 0.4299], ["C", 0.5, 0.5, 0.4299], ["C", 0.6667, 0.8333, 0.4299], ["C", 0.5, 1.0, 0.4299], ["C", 0.6667, 0.3333, 0.4299], ["C", 0.8333, 0.6667, 0.4299], ["C", 0.8333, 0.1667, 0.4299], ["Si", 1.0, 0.5, 0.3876], ["Si", 0.1667, 0.8333, 0.3876], ["Si", 0.0, 0.0, 0.3876], ["Si", 0.1667, 0.3333, 0.3876], ["Si", 0.3333, 0.6667, 0.3876], ["Si", 0.3333, 0.1667, 0.3876], ["Si", 0.5, 0.5, 0.3876], ["Si", 0.6667, 0.8333, 0.3876], ["Si", 0.5, 1.0, 0.3876], ["Si", 0.6667, 0.3333, 0.3876], ["Si", 0.8333, 0.6667, 0.3876], ["Si", 0.8333, 0.1667, 0.3876], ["C", 0.1667, 0.6667, 0.3734], ["C", 0.3333, 0.0, 0.3734], ["C", 0.1667, 0.1667, 0.3734], ["C", 0.3333, 0.5, 0.3734], ["C", 0.5, 0.8333, 0.3734], ["C", 0.5, 0.3333, 0.3734], ["C", 0.6667, 0.6667, 0.3734], ["C", 0.8333, 0.0, 0.3734], ["C", 0.6667, 0.1667, 0.3734], ["C", 0.8333, 0.5, 0.3734], ["C", 0.0, 0.8333, 0.3734], ["C", 0.0, 0.3333, 0.3734], ["H", 0.1667, 0.6667, 0.3495], ["H", 0.3333, 0.0, 0.3495], ["H", 0.1667, 0.1667, 0.3495], ["H", 0.3333, 0.5, 0.3495], ["H", 0.5, 0.8333, 0.3495], ["H", 0.5, 0.3333, 0.3495], ["H", 0.6667, 0.6667, 0.3495], ["H", 0.8333, 0.0, 0.3495], ["H", 0.6667, 0.1667, 0.3495], ["H", 0.8333, 0.5, 0.3495], ["H", 0.0, 0.8333, 0.3495], ["H", 0.0, 0.3333, 0.3495], ["Si", 0.9985, 0.4996, 0.9996], ["Si", 0.1628, 0.8339, 0.9994], ["Si", 0.0039, 0.0013, 0.9981], ["Si", 0.1643, 0.332, 0.0014], ["Si", 0.3278, 0.6696, 0.998], ["Si", 0.3329, 0.1748, 0.002], ["Si", 0.4953, 0.5, 0.0018], ["Si", 0.6662, 0.8342, 0.0015], ["Si", 0.4965, 0.9988, 0.0005], ["Si", 0.6649, 0.3321, 0.9979], ["Si", 0.8282, 0.6647, 0.9985], ["Si", 0.8313, 0.1667, 0.0003], ["C", 0.1637, 0.6678, 0.0135], ["C", 0.331, 0.0024, 0.0138], ["C", 0.1645, 0.1662, 0.0151], ["C", 0.3302, 0.5034, 0.014], ["C", 0.4975, 0.8326, 0.0132], ["C", 0.5021, 0.3372, 0.0147], ["C", 0.6635, 0.6666, 0.0144], ["C", 0.8346, 0.0013, 0.0134], ["C", 0.6645, 0.1652, 0.0139], ["C", 0.8315, 0.4996, 0.0127], ["C", 0.9963, 0.8318, 0.0131], ["C", 0.9972, 0.3327, 0.0141], ["Si", 0.1658, 0.6667, 0.0559], ["Si", 0.3326, 0.0004, 0.0562], ["Si", 0.1659, 0.1658, 0.0567], ["Si", 0.3328, 0.5012, 0.0562], ["Si", 0.4992, 0.8328, 0.056], ["Si", 0.5011, 0.3342, 0.0565], ["Si", 0.6662, 0.6664, 0.0565], ["Si", 0.8342, 0.0005, 0.0561], ["Si", 0.6664, 0.1665, 0.0561], ["Si", 0.8329, 0.4999, 0.0555], ["Si", 0.9993, 0.8328, 0.0556], ["Si", 0.9991, 0.333, 0.0563], ["C", 0.1667, 0.5, 0.0703], ["C", 0.3333, 0.8333, 0.0703], ["C", 0.1667, 1.0, 0.0703], ["C", 0.3333, 0.3333, 0.0703], ["C", 0.5, 0.6667, 0.0703], ["C", 0.5, 0.1667, 0.0703], ["C", 0.6667, 0.5, 0.0703], ["C", 0.8333, 0.8333, 0.0703], ["C", 0.6667, 1.0, 0.0703], ["C", 0.8333, 0.3333, 0.0703], ["C", 0.0, 0.6667, 0.0703], ["C", 0.0, 0.1667, 0.0703], ["Si", 0.1667, 0.5, 0.1126], ["Si", 0.3333, 0.8333, 0.1126], ["Si", 0.1667, 1.0, 0.1126], ["Si", 0.3333, 0.3333, 0.1126], ["Si", 0.5, 0.6667, 0.1126], ["Si", 0.5, 0.1667, 0.1126], ["Si", 0.6667, 0.5, 0.1126], ["Si", 0.8333, 0.8333, 0.1126], ["Si", 0.6667, 1.0, 0.1126], ["Si", 0.8333, 0.3333, 0.1126], ["Si", 0.0, 0.6667, 0.1126], ["Si", 0.0, 0.1667, 0.1126], ["C", 0.1667, 0.6667, 0.1267], ["C", 0.3333, 0.0, 0.1267], ["C", 0.1667, 0.1667, 0.1267], ["C", 0.3333, 0.5, 0.1267], ["C", 0.5, 0.8333, 0.1267], ["C", 0.5, 0.3333, 0.1267], ["C", 0.6667, 0.6667, 0.1267], ["C", 0.8333, 0.0, 0.1267], ["C", 0.6667, 0.1667, 0.1267], ["C", 0.8333, 0.5, 0.1267], ["C", 0.0, 0.8333, 0.1267], ["C", 0.0, 0.3333, 0.1267], ["Si", 0.1667, 0.6667, 0.1689], ["Si", 0.3333, 0.0, 0.1689], ["Si", 0.1667, 0.1667, 0.1689], ["Si", 0.3333, 0.5, 0.1689], ["Si", 0.5, 0.8333, 0.1689], ["Si", 0.5, 0.3333, 0.1689], ["Si", 0.6667, 0.6667, 0.1689], ["Si", 0.8333, 0.0, 0.1689], ["Si", 0.6667, 0.1667, 0.1689], ["Si", 0.8333, 0.5, 0.1689], ["Si", 0.0, 0.8333, 0.1689], ["Si", 0.0, 0.3333, 0.1689], ["C", 1.0, 0.5, 0.1828], ["C", 0.1667, 0.8333, 0.1828], ["C", 0.0, 0.0, 0.1828], ["C", 0.1667, 0.3333, 0.1828], ["C", 0.3333, 0.6667, 0.1828], ["C", 0.3333, 0.1667, 0.1828], ["C", 0.5, 0.5, 0.1828], ["C", 0.6667, 0.8333, 0.1828], ["C", 0.5, 1.0, 0.1828], ["C", 0.6667, 0.3333, 0.1828], ["C", 0.8333, 0.6667, 0.1828], ["C", 0.8333, 0.1667, 0.1828], ["Si", 1.0, 0.5, 0.2252], ["Si", 0.1667, 0.8333, 0.2252], ["Si", 0.0, 0.0, 0.2252], ["Si", 0.1667, 0.3333, 0.2252], ["Si", 0.3333, 0.6667, 0.2252], ["Si", 0.3333, 0.1667, 0.2252], ["Si", 0.5, 0.5, 0.2252], ["Si", 0.6667, 0.8333, 0.2252], ["Si", 0.5, 1.0, 0.2252], ["Si", 0.6667, 0.3333, 0.2252], ["Si", 0.8333, 0.6667, 0.2252], ["Si", 0.8333, 0.1667, 0.2252], ["C", 0.1667, 0.6667, 0.2393], ["C", 0.3333, 0.0, 0.2393], ["C", 0.1667, 0.1667, 0.2393], ["C", 0.3333, 0.5, 0.2393], ["C", 0.5, 0.8333, 0.2393], ["C", 0.5, 0.3333, 0.2393], ["C", 0.6667, 0.6667, 0.2393], ["C", 0.8333, 0.0, 0.2393], ["C", 0.6667, 0.1667, 0.2393], ["C", 0.8333, 0.5, 0.2393], ["C", 0.0, 0.8333, 0.2393], ["C", 0.0, 0.3333, 0.2393], ["H", 0.1667, 0.6667, 0.2632], ["H", 0.3333, 0.0, 0.2632], ["H", 0.1667, 0.1667, 0.2632], ["H", 0.3333, 0.5, 0.2632], ["H", 0.5, 0.8333, 0.2632], ["H", 0.5, 0.3333, 0.2632], ["H", 0.6667, 0.6667, 0.2632], ["H", 0.8333, 0.0, 0.2632], ["H", 0.6667, 0.1667, 0.2632], ["H", 0.8333, 0.5, 0.2632], ["H", 0.0, 0.8333, 0.2632], ["H", 0.0, 0.3333, 0.2632], ["Al", 0.014, 0.3252, 0.6726], ["O", 0.8532, 0.696, 0.8579], ["Al", 0.6735, 0.8386, 0.72], ["O", 0.3143, 0.6848, 0.9614], ["N", 0.3286, 0.0284, 0.9216], ["O", 0.8575, 0.8947, 0.7113], ["O", 0.9369, 0.7538, 0.7569], ["O", 0.0233, 0.6169, 0.8708], ["O", 0.4085, 0.244, 0.6993], ["Al", 0.2158, 0.713, 0.8728], ["O", 0.9904, 0.0087, 0.6495], ["O", 0.9744, 0.4149, 0.7018], ["O", 0.3289, 0.6707, 0.8551], ["Al", 0.3249, 0.3733, 0.9436], ["O", 0.6216, 0.0476, 0.7539], ["O", 0.6592, 0.7932, 0.8579], ["Al", 0.8155, 0.3127, 0.9404], ["Al", 0.1912, 0.2817, 0.7303], ["Al", 0.0643, 0.3401, 0.7865], ["O", 0.1746, 0.3316, 0.9657], ["O", 0.1044, 0.624, 0.7559], ["Al", 0.5362, 0.0891, 0.7244], ["O", 0.5396, 0.2226, 0.7479], ["O", 0.8152, 0.4182, 0.7495], ["O", 0.0298, 0.9116, 0.9017], ["O", 0.3809, 0.692, 0.6512], ["Al", 0.1265, 0.5306, 0.7263], ["O", 0.4901, 0.5061, 0.9638], ["O", 0.9654, 0.3924, 0.9132], ["Al", 0.4758, 0.1561, 0.9482], ["O", 0.7996, 0.6575, 0.9625], ["O", 0.2447, 0.3814, 0.8526], ["O", 0.3233, 0.2847, 0.9084], ["O", 0.6727, 0.4741, 0.833], ["Al", 0.3905, 0.8159, 0.6859], ["O", 0.3243, 0.1412, 0.6494], ["O", 0.7054, 0.2122, 0.9075], ["Al", 0.968, 0.8071, 0.7194], ["O", 0.8408, 0.1795, 0.652], ["O", 0.7292, 0.1062, 0.8601], ["Al", 0.7645, 0.9137, 0.828], ["O", 0.061, 0.2097, 0.6986], ["Al", 0.1839, 0.6764, 0.7928], ["O", 0.4536, 0.1148, 0.8643], ["Al", 0.7587, 0.1946, 0.8232], ["Al", 0.7092, 0.2405, 0.7681], ["O", 0.506, 0.4937, 0.65], ["O", 0.9961, 0.4842, 0.9629], ["O", 0.1884, 0.5165, 0.8034], ["N", 0.7744, 0.7695, 0.8055], ["Al", 0.9458, 0.0126, 0.8865], ["Al", 0.803, 0.4136, 0.7096], ["Al", 0.131, 0.9576, 0.9384], ["Al", 0.2847, 0.034, 0.835], ["Al", 0.5421, 0.8951, 0.7795], ["O", 0.6814, 0.8354, 0.9639], ["Al", 0.1082, 0.1894, 0.8418], ["O", 0.3782, 0.4285, 0.7305], ["O", 0.873, 0.2675, 0.7891], ["O", 0.5701, 0.6702, 0.7008], ["Al", 0.0225, 0.7847, 0.8738], ["O", 0.2117, 0.709, 0.9129], ["N", 0.6569, 0.3073, 0.96], ["Al", 0.2947, 0.0652, 0.6858], ["O", 0.9971, 0.4995, 0.6489], ["O", 0.6887, 0.2106, 0.7005], ["O", 0.3611, 0.8225, 0.7908], ["Al", 0.6499, 0.6597, 0.9472], ["O", 0.6555, 0.4503, 0.7055], ["N", 0.2995, 0.6534, 0.7096], ["O", 0.3477, 0.2034, 0.9653], ["O", 0.1555, 0.3539, 0.6489], ["Al", 0.5313, 0.6646, 0.6635], ["Al", 0.5523, 0.3437, 0.8061], ["Al", 0.5081, 0.3621, 0.7348], ["O", 0.5756, 0.4621, 0.7728], ["O", 0.3817, 0.9722, 0.7013], ["Al", 0.2162, 0.3527, 0.8904], ["O", 0.4966, 0.5818, 0.8175], ["Al", 0.333, 0.137, 0.8896], ["O", 0.1346, 0.9574, 0.8049], ["O", 0.8296, 0.1579, 0.9621], ["O", 0.1615, 0.8078, 0.6508], ["Al", 0.5768, 0.0722, 0.8834], ["O", 0.1661, 0.8425, 0.9625], ["N", 0.5656, 0.7511, 0.7558], ["O", 0.6774, 0.9912, 0.8082], ["O", 0.4795, 0.9949, 0.9633], ["O", 0.9331, 0.011, 0.8473], ["N", 0.0057, 0.0026, 0.9595], ["Al", 0.6705, 0.0862, 0.6725], ["Al", 0.8387, 0.9997, 0.9482], ["Al", 0.9984, 0.0292, 0.6872], ["O", 0.6702, 0.8199, 0.6474], ["Al", 0.9313, 0.5852, 0.7667], ["O", 0.5173, 0.9985, 0.6492], ["Al", 0.137, 0.5357, 0.933], ["O", 0.5943, 0.6646, 0.9123], ["O", 0.5057, 0.9007, 0.903], ["Al", 0.6141, 0.8165, 0.8946], ["Al", 0.8668, 0.2758, 0.882], ["O", 0.3707, 0.1929, 0.8089], ["O", 0.6491, 0.3303, 0.6492], ["O", 0.2097, 0.1508, 0.7487], ["O", 0.7951, 0.9628, 0.9098], ["Al", 0.881, 0.5396, 0.8415], ["Al", 0.3233, 0.5426, 0.831], ["Al", 0.349, 0.8568, 0.9347], ["Al", 0.607, 0.643, 0.7837], ["O", 0.8501, 0.6625, 0.6482], ["Al", 0.5421, 0.3675, 0.6735], ["O", 0.2113, 0.117, 0.8601], ["O", 0.2045, 0.8681, 0.8579], ["Al", 0.996, 0.6571, 0.6646], ["O", 0.0292, 0.2101, 0.8845], ["O", 0.2556, 0.4726, 0.9194], ["O", 0.1204, 0.3824, 0.7478], ["O", 0.8654, 0.3614, 0.8473], ["N", 0.9864, 0.6394, 0.806], ["O", 0.5985, 0.9293, 0.6975], ["Al", 0.2039, 0.1344, 0.7871], ["O", 0.1125, 0.9602, 0.6992], ["Al", 0.4261, 0.6125, 0.728], ["Al", 0.9598, 0.801, 0.798], ["Al", 0.6826, 0.648, 0.84], ["O", 0.6379, 0.2381, 0.8041], ["O", 0.9514, 0.6475, 0.7026], ["N", 0.1041, 0.2123, 0.8026]]}, "definitions": "The barrier for holes is the channel's valence edge less the insulator's, and that for electrons is the insulator's conduction edge less the channel's. By our own rule, the glass's valence edge passes over one filled level for every 20 anions, which in oxides usually puts it 0.2 to 0.7 eV under the highest, and with nitrogen can put it further. Its conduction edge passes over up to as many empty levels that are spread over fewer than ten atoms.", "run_times": ["r²SCAN and HSE06 on the channel's crystal (8 atoms): 8 s on 16 vCPUs (Intel Xeon).", "melt, quench and vibrations of the glass with PET-MAD, 6 runs (124 atoms): 1,336 to 3,092 s each on 4 vCPUs (AMD EPYC, Intel Xeon).", "r²SCAN relaxation of the glass in the DFT code, 6 runs (124 atoms): 96 to 401 s each on 16 vCPUs (AMD EPYC, Intel Xeon).", "levels of the glass in the DFT code, once with HSE06 and twice with dielectric-dependent PBE0, 6 runs (124 atoms): 102 to 258 s each on 16 vCPUs (AMD EPYC, Intel Xeon).", "melt and quench of the insulator on the channel with PET-MAD, 10 runs (296 atoms): 964 to 4,364 s each on 16 vCPUs (AMD EPYC, Intel Xeon).", "r²SCAN relaxation of the stack in the DFT code, 10 runs (392 atoms): 112 to 339 s each on 16 vCPUs (AMD EPYC, Intel Xeon)."]}